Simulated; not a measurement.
{"series": "Capture at the levels of Si_N–v_N in β-Si₃N₄", "what_changes": "the charge", "about": "These values are gathered from the members' own records, and the series may have further members that aren't given here. A pair of members is compared in the methods that have both. The methods disagree on it if two put it in opposite orders, each by more than any stated margin, and it's otherwise too close to tell if one is within that margin. Signs are counted likewise. A percentage is null where the mean size is within the margin. Agreement between methods doesn't show that they're right.", "quantities": [{"quantity": "the level above the valence band, in eV", "methods_and_checks": ["DFT, in supercells of 120 to 224 sites, with the screened hybrid HSE06, r²SCAN with 1/ε∞ of exact exchange (DD-r²SCAN), the middle-range hybrid HISS and plain r²SCAN. Each has its own band edges and its own curves, along the line between the two charges' minima. A small v is a vacancy. HSE06's levels passed their lab check, missing 55 measured ones, mostly in Si, Ge and GaN, by 0.13 eV on average (10% of the gap), while HISS's and r²SCAN's failed it. HSE06's differences within a host missed by 0.14 eV, nearly their own mean size, its only three in oxides were about 0.4 eV too shallow, and no gate oxide or silicon nitride was checked."], "members": [{"member": "(+3/+2)", "note": "Its own record has further notes. It's outside the gap in r²SCAN.", "HSE06": 0.1, "DD-r²SCAN": 0.65, "HISS": 0.5, "r²SCAN": -0.37}, {"member": "(-1/-2)", "HSE06": 3.6, "DD-r²SCAN": 4.31, "HISS": 4.26, "r²SCAN": 3.05}, {"member": "(-2/-3)", "HSE06": 5.42, "DD-r²SCAN": 6.07, "HISS": 6.15, "r²SCAN": 4.72}], "agreement": {"margin": 0.03, "all methods": {"on_each_pair's_order": {"agree": 3, "disagree": 0}}, "DD-r²SCAN against HSE06": {"on_each_member's_sign": {"agree": 3, "disagree": 0}, "on_each_pair's_order": {"agree": 3, "disagree": 0}, "mean_difference": 0.637, "mean_absolute_difference_as_percent_of_the_mean_size": 20.9, "mean_absolute_difference_in_changes_between_members_as_percent_of_their_mean_size": 3.0}, "HISS against HSE06": {"on_each_member's_sign": {"agree": 3, "disagree": 0}, "on_each_pair's_order": {"agree": 3, "disagree": 0}, "mean_difference": 0.597, "mean_absolute_difference_as_percent_of_the_mean_size": 19.6, "mean_absolute_difference_in_changes_between_members_as_percent_of_their_mean_size": 6.2}, "r²SCAN against HSE06": {"on_each_pair's_order": {"agree": 3, "disagree": 0}, "mean_difference": -0.573, "mean_absolute_difference_as_percent_of_the_mean_size": 18.9, "mean_absolute_difference_in_changes_between_members_as_percent_of_their_mean_size": 4.3}}}, {"quantity": "the mean of the two charges' relaxation energies, in eV", "methods_and_checks": ["DFT, in supercells of 120 to 224 sites, with the screened hybrid HSE06, r²SCAN with 1/ε∞ of exact exchange (DD-r²SCAN), the middle-range hybrid HISS and plain r²SCAN. Each has its own band edges and its own curves, along the line between the two charges' minima. A small v is a vacancy. These missed their lab check: 20 in HSE06, mostly in GaN, were too large by 0.17 eV on average (53% of their mean), as an offset and not a factor, though changes within a host were good to 28%."], "members": [{"member": "(+3/+2)", "note": "Its own record has further notes. r²SCAN's rests on an extended curve.", "HSE06": 0.67, "HISS": 0.76, "r²SCAN": 0.6}, {"member": "(-1/-2)", "HSE06": 0.76, "DD-r²SCAN": 0.8, "HISS": 0.82, "r²SCAN": 0.73}, {"member": "(-2/-3)", "HSE06": 0.75, "DD-r²SCAN": 0.8, "HISS": 0.81, "r²SCAN": 0.74}]}, {"quantity": "the classical barrier to capturing an electron, in eV, where the level is in the gap and the curves give one under 2.5", "methods_and_checks": ["DFT, in supercells of 120 to 224 sites, with the screened hybrid HSE06, r²SCAN with 1/ε∞ of exact exchange (DD-r²SCAN), the middle-range hybrid HISS and plain r²SCAN. Each has its own band edges and its own curves, along the line between the two charges' minima. A small v is a vacancy. These missed their lab check: half of 16 in HSE06 were 0.12 to 2.3 eV where the measured activation energy is under 0.09, so a high one doesn't show that the real capture is slow."], "members": [{"member": "(+3/+2)", "note": "Its own record has further notes. HSE06's is over 2.5."}, {"member": "(-1/-2)"}, {"member": "(-2/-3)", "HSE06": 0.05, "DD-r²SCAN": 0.0, "HISS": 0.03, "r²SCAN": 0.07}]}]}